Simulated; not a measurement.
{"formula": "RaAsH", "space_group": "R3m", "property": "spin–orbit splittings at the band edges", "method": {"name": "r²SCAN with spin–orbit coupling", "program": "dft", "known_error": "In our tests on 11 semiconductors with no atom heavier than tellurium, r²SCAN's split-off energies were typically 5% under the measured ones (in Carrier and Wei, arXiv:cond-mat/0403409), while its gaps are usually too narrow, and its spin splittings have had only one test against measurement (Sakano et al., arXiv:1205.3005)."}, "notes": ["The bands, and so the gap, were made self-consistent with spin–orbit coupling, with no atom moved.", "Coordinates of k are in the reciprocal axes of the conventional cell.", "The remaining notes are on the crystal's structure and ground state.", "Nearly all the compounds of Ra from which the hull is built are copies of like elements' compounds, so a missing competing phase is likelier than usual.", "The gap in r²SCAN+rVV10 is typically 20 to 30% too narrow, by our tests.", "With spin–orbit coupling a gap in r²SCAN+rVV10 is usually too narrow, so it needn't be nearer the real one than the gap without."], "values": {"r²SCAN_gap_without_the_coupling_eV": 1.17, "r²SCAN_gap_with_the_coupling_eV": 1.03, "valence_top_at": "Γ", "conduction_bottom_at": "near k = (0.01, 0.49, 1)", "valence_spin_splitting_meV": 0, "valence_spin_splitting_coefficient_α_eV_Å": "under 0.05", "conduction_spin_splitting_meV": 11, "conduction_spin_splitting_coefficient_α_eV_Å": 0.35}, "structure": {"cell": {"a": 5.163, "c": 11.01}, "sites": [["Ra", "3a", 0, 0, 0], ["As", "3a", 0, 0, 0.4964], ["H", "3a", 0, 0, 0.3562]], "relaxed_in": "r²SCAN+rVV10", "starting_structure": "a guess, made by putting other elements into another crystal's structure, with its cell estimated from like compounds, by learned potentials and a fit to DFT's volumes"}, "ground_state": {"method": "r²SCAN+rVV10", "program": "dft", "energy_above_hull_meV_per_atom": 0, "magnetic_order": "none"}, "notes_on_the_results": {"notes": ["Without the coupling, neither edge is a threefold level that lies clear of the other bands, so no split-off energy is given.", "Spins at the valence edge: the band's two branches lie within 1 meV of each other. Near Γ they have no splitting that is linear in k, or one with a coefficient under 0.05 eV Å. The fit gives about 0.008, which is too small to be resolved here.", "Spins at the conduction edge: the band's two branches lie 11 meV apart. The edge lies 0.016 Å⁻¹ from the zone-boundary point k = (0, 0.5, 1), where time reversal makes them meet, and 2.9 meV lower than the band there. Near that point they part by 2αk, with a linear coefficient α of 0.35 eV Å along [1 0 0], 0.05 roughly along [1 2 0], and next to nothing at right angles to both. The spins keep mostly to one axis, roughly along [1 3 1]. Their component along it makes up 98% of their squared length, with each direction of k weighted by its splitting squared. The points that are equivalent to it, or nearly, have other axes, and over them all the share is 34%. Rashba's pattern makes up 64% of the spins' squared length, with the same weights."]}, "run_times": {"this_property": ["r²SCAN single point, 2 runs (3 atoms): 4 s (98 k-points) and 8 s (8×8×8 k-mesh) on 4 vCPUs (AMD EPYC).", "r²SCAN single point with band energies, 2 runs (3 atoms, 98 k-points): 4 s (bands at 21 k-points) and 7 s (bands at 91 k-points) on 4 vCPUs (AMD EPYC).", "r²SCAN+SOC single point with band energies (3 atoms, 98 k-points, with a search for the band edges over many further k-points): 43 s on 4 vCPUs (AMD EPYC).", "Together these used 4.4 vCPU-minutes."]}}